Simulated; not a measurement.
{"formula": "AsPS3", "space_group": "Ima2", "property": "electronic permittivity and Born charges", "method": {"name": "HSE06 perturbation theory, with the ions held, on the structure from r²SCAN+rVV10", "program": "dft", "known_error": "In our tests of HSE06 on 19 crystals without moments, the electronic permittivity was typically 2% from the measured one, and at worst 35% too low."}, "notes": ["The indices and the reflectance, at normal incidence, hold well below the gap and above the vibrations, and the polarisability is by Clausius and Mossotti's relation. A single permittivity is a mean over directions, and the single index and the reflectance follow from the mean electronic permittivity. The principal indices are listed lowest first, and the birefringence is their spread.", "Tensors have x along a and y in the plane of a and b, and a Born tensor is that of the atom at its site's listed position, with a row for each direction of the field. An element's sites are numbered in the structure's order.", "The structure's stability wasn't tested in HSE06.", "The remaining notes are on the crystal's structure and ground state.", "The gap in r²SCAN+rVV10 is typically 20 to 30% too narrow, by our tests."], "caution": "Some of these results are doubtful; see the notes after them.", "structure": {"cell": {"a": 6.319, "b": 7.033, "c": 12.229}, "sites": [["As", "4b", 0.25, 0.1797, 0], ["P", "4b", 0.25, 0.6672, 0.4755], ["S", "4b", 0.25, 0.7817, 0.6202], ["S", "8c", -0.0005, 0.7413, 0.3709]], "relaxed_in": "r²SCAN+rVV10", "starting_structure": "a calculated one from the Alexandria database"}, "values": {"electronic_permittivity": 4.68, "refractive_index": 2.16, "principal_refractive_indices": [1.957, 2.021, 2.474], "birefringence": 0.517, "reflectance_below_the_gap": 0.135, "electronic_polarisability_Å3_per_formula_unit": 17.9, "electronic_permittivity_tensor": [[6.12, 0, 0], [0, 4.08, 0], [0, 0, 3.83]], "born_charges_e": [{"site": "As", "mean": 1.35, "tensor": [[2.5, 0, 0], [0, 1.09, 0.06], [0, -0.02, 0.46]]}, {"site": "P", "mean": 1.96, "tensor": [[2.94, 0, 0], [0, 1.17, 0.92], [0, 0.5, 1.78]]}, {"site": "S1", "mean": -1.25, "tensor": [[-1.15, 0, 0], [0, -1.22, -0.8], [0, -0.64, -1.36]]}, {"site": "S2", "mean": -1.03, "tensor": [[-2.15, 0.22, -0.05], [-0.05, -0.52, 0.19], [-0.14, 0.12, -0.44]]}]}, "ground_state": {"method": "r²SCAN+rVV10", "program": "dft", "energy_above_hull_meV_per_atom": 103, "magnetic_order": "none"}, "notes_on_the_results": {"notes": ["Those differ slightly, which adds to the error of any difference between the runs, and can by itself fail a check.", "The field's k-mesh was a little too coarse. So HSE06's response is corrected by two thirds of the change that r²SCAN shows from that mesh to a converged one, since HSE06's electronic permittivity changed by about that share in our tests. Uncorrected, the mean electronic permittivity is 4.57.", "The remaining notes are on the crystal's structure and ground state.", "In a separate calculation of its elastic constants at 0 K, a strain lowered the structure's energy, so it came out mechanically unstable. These values are for it undistorted."]}, "run_times": {"this_property": ["HSE06 single point (10 atoms, 16 k-points): 6 s on 16 vCPUs (AMD EPYC).", "HSE06 DFPT permittivity and Born charges with their ground state (10 atoms, 16 k-points): 6.5 min on 16 vCPUs (Intel Xeon).", "r²SCAN DFPT permittivity and Born charges with their ground state (10 atoms, 16 k-points): 77 s on 4 vCPUs (Intel Xeon).", "r²SCAN DFPT permittivity and Born charges with their ground state (10 atoms, 72 k-points, further k-points of its own for the field's response): 27 s on 16 vCPUs (Intel Xeon).", "Together these used 2.0 vCPU-hours."]}}